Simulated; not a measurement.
{"formula": "Ge2TeSe", "space_group": "R-3m", "property": "core-level shift in X-ray photoemission", "of": {"line": "Se 3d", "reference": "2H-NbSe₂, in space group 194"}, "method": {"name": "r²SCAN without spin–orbit coupling, with a core electron taken out of one atom in a supercell of 64 atoms, and the valence electrons relaxed (ΔSCF). Our own script subtracts the reference crystal's result", "program": "VASP 6.6.1, with our DFT code and pydefect 0.10.1 for a charged supercell's images", "known_error": "In our tests on 31 lines of mostly covalent crystals with a gap and no oxygen or halogen, it missed the measured shifts by 0.3 eV on average, usually too high, and by about 0.9 in diamond, AlN and ZnS, while in ionic oxides most shifts were about 1 eV too high."}, "notes": ["The hole leaves the supercell charged. The screening part includes a correction of +0.03 eV for its periodic images, with the electrons' permittivity of 58.9 to 61.2 that our DFT code gives in r²SCAN.", "Counted from the valence band's top, as the known error's measurements of such crystals are too, a shift tells as much of that top as of the atom's charge. Counted from the Fermi level, as most spectra are, the line would lie higher by up to that top's real distance from the conduction band. The top is r²SCAN's, whose error differs between kinds of state, so a small shift between two crystals with unlike tops may be the functional's.", "If the valence band's top is mainly of the p states of Te, spin–orbit coupling would raise it, and the shift with it, by tenths of an eV.", "A positive shift is a higher binding energy than the reference's. The initial-state part is from the level's depth in the ground state, and the screening part is positive where the hole is screened less well than in the reference. Satellites, vibrations and surfaces are left out.", "The level's depth is from the crystal's own cell, and the screening part from two runs of the supercell with the same settings, with the hole and without. There the hole's atom is a species of its own, and the others may have softer PAW files.", "The reference was calculated at its measured structure.", "The remaining notes are on the crystal's structure and ground state.", "The ground state's two gaps alone don't show whether spin–orbit coupling has inverted the bands.", "With spin–orbit coupling a gap in r²SCAN is usually too narrow, unless the bands are inverted, so it needn't be nearer the real one than the gap without."], "caution": "The crystal's structure or ground state is in some doubt; see the notes after the results.", "values": {"binding_energy_from_the_valence_band_top_eV": 54.1, "binding_energy_shift_eV": 1.0, "initial_state_part_eV": 1.09, "screening_part_eV": -0.08, "counted_from": "the valence band's top", "reference_counted_from": "the Fermi level"}, "structure": {"cell": {"a": 4.108, "c": 20.02}, "sites": [["Ge", "6c", 0, 0, 0.2447], ["Te", "3a", 0, 0, 0], ["Se", "3b", 0, 0, 0.5]], "relaxed_in": "r²SCAN", "starting_structure": "a calculated one from the Materials Project"}, "ground_state": {"method": "r²SCAN", "program": "our DFT code", "energy_above_hull_meV_per_atom": 97, "magnetic_order": "none"}, "notes_on_the_results": {"notes": ["The remaining notes are on the crystal's structure and ground state.", "In r²SCAN, a gap as narrow as this crystal's is often half the real one, or less."]}, "run_times": {"this_property": ["Our DFT code, r²SCAN DFPT permittivity and Born charges with their ground state (4 atoms, 392 k-points, 16,807-point k-mesh for the density and further k-points of its own for the field's response): 1.9 min on 16 vCPUs (AMD EPYC).", "pydefect, image-charge correction: 2 s on 4 vCPUs (AMD EPYC).", "Its runs, timed or not, include those on its reference."]}}